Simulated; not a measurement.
{"material": "amorphous Ge₄₅Te₅₅", "nominal_atomic_percent": {"Ge": 45.0, "Te": 55.0}, "how_its_cells_were_made": "A learned potential (a NEP) cooled 6 melts of about 100 atoms (starting temperature 1200 K) at 0.7 to 6.3 K/ps, under 0.3 GPa, and another, PET-MAD, annealed them. VASP, in r²SCAN+rVV10 without spin, then relaxed each glass's atoms and volume at 0 K. The melts were cooled under a load, which was chosen to bring six trial glasses near their measured densities. So fast a quench leaves more disorder than a real glass has, and the composition may really crystallise or unmix.", "cell": "Number 4 of 6. One cell's values scatter about the glass's.", "atoms_in_the_cell": {"Ge": 45, "Te": 55}, "structure": {"method": "A learned potential's quench, last relaxed in r²SCAN+rVV10 by our DFT code.", "cubic_cell_side_angstrom": 14.516, "positions_angstrom": {"Ge": [[11.01, 12.63, 4.09], [7.38, 6.86, 12.55], [8.14, 11.51, 0.26], [11.47, 13.4, 9.42], [5.1, 0.88, 6.54], [5.65, 8.29, 11.2], [12.2, 4.13, 5.38], [14.05, 1.92, 11.2], [12.98, 9.64, 8.61], [7.43, 9.71, 3.74], [7.67, 3.36, 6.5], [0.58, 4.59, 5.09], [3.6, 1.83, 4.61], [7.45, 1.66, 9.79], [9.43, 5.09, 9.39], [5.54, 7.21, 1.43], [1.45, 8.45, 1.24], [3.12, 0.92, 9.72], [3.55, 1.02, 13.71], [11.42, 4.8, 1.17], [1.66, 8.07, 4.85], [0.99, 3.0, 1.19], [9.07, 10.73, 10.21], [0.8, 5.42, 12.73], [0.79, 4.62, 9.04], [8.79, 2.22, 1.87], [11.13, 0.11, 13.85], [4.14, 5.45, 5.88], [8.71, 3.46, 13.13], [11.5, 6.73, 12.52], [1.65, 12.15, 6.93], [11.24, 8.18, 5.28], [9.53, 7.31, 1.76], [6.01, 11.23, 2.2], [2.05, 9.01, 12.05], [2.72, 8.64, 8.14], [2.47, 11.37, 4.53], [3.77, 14.43, 2.88], [7.05, 0.76, 3.17], [9.54, 6.45, 5.96], [12.81, 13.74, 7.29], [1.51, 14.12, 13.51], [2.46, 12.07, 0.26], [5.34, 11.85, 10.85], [9.79, 11.59, 6.4]], "Te": [[7.65, 0.62, 5.81], [0.76, 0.1, 7.38], [12.28, 11.3, 10.65], [9.5, 4.17, 4.58], [3.5, 3.28, 0.55], [2.35, 3.54, 6.9], [12.61, 12.35, 1.7], [0.48, 10.27, 13.97], [5.42, 2.88, 8.28], [0.81, 2.26, 3.72], [5.0, 12.64, 4.36], [13.77, 6.93, 11.13], [10.35, 9.34, 7.76], [3.98, 9.35, 2.12], [5.42, 3.71, 4.18], [7.77, 12.32, 12.17], [2.56, 5.94, 3.62], [5.12, 14.04, 0.66], [9.53, 7.83, 11.18], [6.82, 7.15, 3.82], [14.17, 5.28, 0.75], [3.87, 9.2, 5.81], [10.02, 9.64, 3.18], [11.52, 0.46, 5.4], [9.57, 2.59, 8.29], [7.14, 4.06, 11.14], [0.12, 9.61, 3.46], [13.45, 11.32, 6.46], [4.29, 13.43, 8.07], [1.89, 10.83, 9.31], [11.21, 0.83, 11.15], [0.96, 14.02, 10.92], [2.86, 6.85, 13.49], [5.01, 0.58, 11.62], [8.46, 0.96, 13.98], [10.92, 11.88, 14.06], [8.75, 13.28, 2.64], [7.54, 6.15, 7.69], [11.66, 5.8, 7.51], [6.5, 9.82, 9.25], [11.81, 7.99, 0.23], [11.26, 4.03, 12.71], [3.81, 6.91, 9.81], [2.01, 3.51, 11.25], [11.44, 2.22, 2.1], [13.49, 2.66, 8.67], [7.31, 10.77, 6.1], [12.46, 6.13, 3.52], [7.85, 4.54, 0.79], [1.4, 13.36, 2.48], [7.63, 8.61, 0.14], [14.11, 1.16, 14.42], [8.97, 13.03, 8.6], [0.62, 7.38, 7.12], [4.48, 10.09, 12.84]]}}, "density": {"method": "The volume that VASP's r²SCAN+rVV10 gave after the learned potential's quench.", "known_error": "It was about 4% under the measured density in 32 chalcogenide glasses and films.", "g_per_cm3": 5.58}, "thermal_conductivity": {"method": "Calculated by the harmonic theory of Allen and Feldman, in r²SCAN+rVV10 without spin, by our plane-wave PAW DFT code. That relaxed the cell's atoms again at its volume, to 0.003 eV/Å, and found its force constants by perturbation theory, at 300 eV and Γ. They were interpolated to 4×4×4 wavevectors. The long-ranged forces of the Born charges are left out in this cell, where the filled and empty levels at that k-point, which may be a defect's, lie within 0.5 eV, and the levels there are smeared by 0.05 eV. A mode's diffusivity sums its couplings to the others by the heat flux, and we gave that sum's delta function a Gaussian's standard deviation of 0.31 meV, which is four spacings of the lower half of the modes. The modes have Bose–Einstein statistics, and the structure is frozen at every temperature. Anharmonicity, the long free paths of sound waves, any electrons' heat and a film's interfaces are left out.", "known_error": "It usually reads low, and it failed its check on changes. For about 35 chalcogenide glasses and films at room temperature, it gave a median of about 0.75 of the measured value, and 0.6 to 1.15 for eight in ten. Most bulk selenides read about 0.7, as did Ge₂Sb₂Te₅, the best-measured film, while one laboratory's films and two Te-rich glasses mostly read high. It followed the changes among bulk Ge–Ga–Se glasses, but among like tellurides it did worse than assuming none. Other temperatures are unchecked, and many such glasses soften or crystallise below 600 K.", "at_300_k_w_per_m_k": 0.163, "along_x_y_and_z_at_300_k_w_per_m_k": [0.149, 0.152, 0.187], "by_temperature_w_per_m_k": {"100 K": 0.152, "150 K": 0.159, "200 K": 0.161, "250 K": 0.162, "300 K": 0.163, "400 K": 0.163, "500 K": 0.164, "600 K": 0.164}}, "notes_on_the_results": {"remarks": ["4 of the 6 melts showed Bragg peaks at first, and ended amorphous only when cooled again, faster."]}, "run_times": ["r²SCAN+rVV10 relaxation, perturbation theory and Allen–Feldman sums in our DFT code (100 atoms): 1,452 s on 16 vCPUs (AMD EPYC)."]}